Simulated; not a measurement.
{"formula": "NaBr", "space_group": "Fm-3m", "property": "the elastic constants, and the bulk, shear and Young's moduli", "method": {"name": "small strains, starting from the crystal as relaxed in RPBE", "program": "our DFT code", "run_in": "RPBE", "as_run": ["Our DFT code strained the relaxed crystal, in RPBE."], "in_general": "The cell is strained slightly along each independent direction, its atoms are relaxed, and the elastic constants are read from the stresses, in the ground state's own method and magnetic order. The moduli are Hill's means for a dense polycrystal at 0 K. They say how a perfect crystal gives at first, and nothing of when it yields or breaks. Our DFT code, VASP or ABINIT gives the forces and stresses, and our own scripts fit the constants to them. Outside our DFT code they also relax the atoms, and they correct VASP's stress for its cutoff."}, "notes": ["Our DFT code strained the relaxed crystal, in RPBE."], "structure": {"cell": {"a": 6.192}, "sites": [["Na", "4a", 0, 0, 0], ["Br", "4b", 0.5, 0.5, 0.5]], "relaxed_in": "RPBE", "starting_structure": "a measured one from the Crystallography Open Database"}, "values": {"bulk_modulus_in_GPa": 16, "shear_modulus_in_GPa": 10, "Young's_modulus_in_GPa": 24}, "notes_on_the_results": {"notes": ["Elastic constants in GPa (atoms relaxed under strains of about 1%): C₁₁ = 29.6, C₁₂ = 9.4, C₄₄ = 9.5.", "A polycrystal, by Hill's mean: bulk modulus 16.1 GPa, shear modulus 9.7 GPa, Young's modulus 24.3 GPa, Poisson's ratio 0.25."]}, "run_times": {"this_calculation": ["Our DFT code, RPBE relaxation in a fixed cell for the elastic constants, 2 runs (2 atoms, 7×7×7 k-mesh, 1 step): 1 s each on 4 vCPUs (Intel Xeon)."]}}